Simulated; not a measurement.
{"formula": "Sr5Ni2Sb", "space_group": "I4/mcm", "property": "electric field gradients and quadrupole couplings", "method": {"name": "r²SCAN", "program": "our DFT code", "known_error": "These runs use our DFT code's usual PAW data, as the ground state did."}, "notes": ["The gradients are for atoms at rest. Vzz is the tensor's principal value of largest size. A coupling is the size of eQVzz/h, for the isotope's tabulated quadrupole moment Q (Stone, IAEA, INDC(NDS)-0833, 2021). A site's number counts its element's sites in the structure's order.", "Spin–orbit coupling is left out, which can move the gradients at and beside Sb. In our tests it moved some heavy elements' by next to nothing, and Bi's in Bi₂Se₃ by over half.", "The gradients are those of the magnetic state, whose order, uneven filling of the orbitals or slight distortion can give a site a gradient or an asymmetry that the structure's symmetry forbids. Where it makes a site's atoms differ, the largest is given. An NQR line leaves out the hyperfine field of that order, which would split it."], "caution": "Some of these results are doubtful; see the notes after them.", "structure": {"cell": {"a": 8.203, "c": 15.385}, "sites": [["Sr", "4c", 0, 0, 0], ["Sr", "16l", 0.1734, 0.6734, 0.136], ["Ni", "8h", 0.4011, 0.9011, 0], ["Sb", "4a", 0, 0, 0.25]], "relaxed_in": "r²SCAN", "starting_structure": "a calculated one, made by putting other elements into a structure from the Materials Project or the Crystallography Open Database and relaxing it with the learned potential PET-OMat"}, "values": {"sites": {"Sr1": {"Vzz_1e21_V_per_m2": 5.86, "asymmetry": 0.0, "isotope": "87Sr", "quadrupole_coupling_size_MHz": 43.2, "highest_NQR_line_MHz": 7.2}, "Sr2": {"Vzz_1e21_V_per_m2": -2.46, "asymmetry": 0.04, "isotope": "87Sr", "quadrupole_coupling_size_MHz": 18.1, "highest_NQR_line_MHz": 3.02}, "Ni": {"Vzz_1e21_V_per_m2": 1.9, "asymmetry": 0.33, "isotope": "61Ni", "quadrupole_coupling_size_MHz": 7.46, "highest_NQR_line_MHz": 3.8}, "Sb": {"Vzz_1e21_V_per_m2": 4.78, "asymmetry": 0.0, "Vzz_axis": "along c (towards a neighbouring Sr)", "isotope": "121Sb", "quadrupole_coupling_size_MHz": 62.7, "highest_NQR_line_MHz": 18.8}}}, "ground_state": {"method": "r²SCAN", "program": "our DFT code", "energy_above_hull_meV_per_atom": 100, "magnetic_order": "ferromagnetic", "kind_of_order_is_decided_in_this_method": false}, "notes_on_the_results": {"notes": ["By Löwdin's projections in our DFT code, Sb's p orbital along the axis of Vzz holds 1.30 electrons, and the two across it 1.35 each on average. These counts move charge from anions to cations, so they compare only between sites with like neighbours, and to about 0.03 electron. In our tests an imbalance of under 0.2 electron followed the gradient poorly.", "The gradient at Ni is less sure than the known error says. In our repeats of gradients over 0.3 × 10²¹ V/m² that passed our other checks, our DFT code's and VASP's sizes differed by over a quarter at 17 of 48 sites of Ni, against 4% of the sites of most other elements.", "At Sr1, Sr2 and Ni, a coarser mesh of k-points may change the gradient by up to a quarter, or by 0.04 × 10²¹ V/m² where it is small.", "The remaining notes are on the crystal's structure and ground state.", "The magnetic order is undecided, since no order with opposed spins was tried. DFT often gives a metal weak moments that the real one lacks, so this one's may not be real."]}, "run_times": {"this_property": ["Our DFT code, r²SCAN single point with electric field gradients (16 atoms, 432 k-points, spin-polarised): 5.8 min on 16 vCPUs (Intel Xeon).", "Our DFT code, r²SCAN single point with electric field gradients on a coarser k-mesh as a check (16 atoms, 200 k-points, spin-polarised): 4.3 min on 4 vCPUs (Intel Xeon).", "Our DFT code, r²SCAN single point, 2 runs (16 atoms, 200 k-points, spin-polarised): 2.2 to 7.0 min each on 16 vCPUs (AMD EPYC).", "Together these used 4.3 vCPU-hours."]}}